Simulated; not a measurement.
{"formula": "HgV2O6", "space_group": "Pbca", "property": "elastic stiffness", "method": {"name": "r²SCAN, from the stresses under strains of about 1% with the atoms relaxed, at 0 K", "program": "dft", "known_error": "In our tests of r²SCAN on semiconductors and insulators without moments, the bulk modulus was typically 6% from the measured one (167 crystals), and the shear modulus 4%, mostly too high (57)."}, "notes": ["The constants are the independent ones, in Voigt's notation, with x along a and y in the plane of a and b.", "The first three moduli are a polycrystal's, as Hill's means of Reuss's and Voigt's bounds, and they give the sound speeds and the Debye temperature. The hydrostatic bulk modulus is a single crystal's, in the limit of zero pressure. The minimum conductivity is Cahill's estimate of what vibrations alone would carry in the same solid fully disordered, at high temperature, and isn't the crystal's.", "An elastically stable crystal can still have unstable vibrations.", "The values leave out spin–orbit coupling.", "The remaining notes are on the crystal's structure and ground state.", "In our tests on thirteen oxides of pentavalent V, the gap in r²SCAN was from 13% narrower than the measured one to 30% wider, and more often wider."], "structure": {"cell": {"a": 4.897, "b": 14.412, "c": 5.986}, "sites": [["Hg", "4a", 0, 0, 0], ["V", "8c", 0.0373, 0.1705, 0.4398], ["O", "8c", 0.0612, 0.5967, 0.8768], ["O", "8c", 0.1625, 0.6089, 0.3226], ["O", "8c", 0.2279, 0.2477, 0.0975]], "relaxed_in": "r²SCAN", "starting_structure": "a measured one from the Crystallography Open Database"}, "values": {"bulk_modulus_GPa": 103, "shear_modulus_GPa": 47.0, "young_modulus_GPa": 122, "poisson_ratio": 0.3, "elastically_stable": true, "elastic_constants_GPa": {"C11": 199, "C12": 96.0, "C13": 59.0, "C22": 185, "C23": 88.3, "C33": 110, "C44": 52.0, "C55": 55.2, "C66": 55.3}, "density_g_per_cm3": 6.26, "hydrostatic_bulk_modulus_GPa": 96.3, "bulk_modulus_bounds_GPa": [96.3, 109], "shear_modulus_bounds_GPa": [44.7, 49.3], "universal_anisotropy_index": 0.64, "bulk_over_shear_modulus": 2.18, "young_moduli_along_x_y_z_GPa": [147, 100, 67.2], "linear_compressibilities_along_x_y_z_per_TPa": [2.59, 0.65, 7.15], "longitudinal_sound_speed_km_per_s": 5.14, "transverse_sound_speed_km_per_s": 2.74, "mean_sound_speed_km_per_s": 3.06, "debye_temperature_K": 401, "minimum_lattice_thermal_conductivity_W_per_m_K": 1.1}, "ground_state": {"method": "r²SCAN", "program": "dft", "energy_above_hull_meV_per_atom": 0, "magnetic_order": "none"}, "run_times": {"this_property": ["r²SCAN relaxation in a fixed cell for the elastic constants, 7 runs (36 atoms, 48 k-points): from 29 s to 80 s (both of those: 6 steps) on 16 vCPUs, summing to 6.9 min."]}}